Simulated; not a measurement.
{"fragment": "CH2CCHC", "formula": "C4H3", "covered_by": "Si*, 16 in the cell, or 13.7 a nm²", "face": "CoSi(100)", "about": "Part of a network of reactions for the thermal atomic layer deposition of CoSi on itself. The slab was cut from the crystal at rev-vdW-DF2's lattice (a = 4.419 Å), and is 7.5 Å thick, with its lowest 50% of atoms held and Co and Si outermost. In rev-vdW-DF2 it had the lowest surface energy, by only 1 to 3%, of 29 endings of 6 low-index faces that aren't polar, each in its smallest cell, at chemical potentials midway between those of the film's equilibria with its two neighbouring solids. In rev-vdW-DF2's tests of this slab with Cl, CO and an adatom, a finer k-mesh than the energies' moved an energy of adsorption by up to 0.008 eV (0.5%), a wider cell (where the site was the same) by 0.005 eV (0.3%), and more held layers by 0.01 eV (0.7%), where the percentages are of those energies' mean size. The clean slab has no moment in rev-vdW-DF2, but r²SCAN+rVV10 has a magnetic state that is 20 meV an atom lower, which isn't used.", "method": "Plane-wave PAW DFT in our DFT code. rev-vdW-DF2 made the structures and vibrations, from starts that learned potentials proposed, and r²SCAN+rVV10, optB88-vdW and RPBE are single points on those structures. optB88-vdW is close kin to rev-vdW-DF2, so their agreement shows little. RPBE has no dispersion, so it binds large fragments too weakly, to the slab and to each other. A star marks what is adsorbed. Energies are electronic, with no zero-point energy unless they say so. PET-MAD ran with D3 dispersion. The slab is Co48Si48, with its lowest 48 atoms held, in a cell of 1.17 nm² by 27.5 Å, with a dipole correction. Its k-mesh is 2×2 shifted for structures and 3×3 for energies, which are extrapolated from a Gaussian smearing of 0.2 eV. Each energy had a search for lower electronic states. rev-vdW-DF2's also tested for a magnet, and the other methods have spin only where it found one. In a bond or a structure the slab's atoms are marked (s) and the layer's (l), and z is from the slab's highest atom under the layer alone. Atoms count as bonded within 1.22 times the sum of their covalent radii plus 0.1 Å, and hollows of different stacking aren't told apart. Wavenumbers are with the slab held still, so by the reduced mass the stretch of a bond to one of its atoms is too low, by up to about half where that atom is much the lighter. The layer is held still too, so the stretch of a heavy atom's bond to one of its light atoms can be several times too low. The layer serves as the surface. Its atoms stay near their places in the lowest arrangement found in which all touch the slab, and none of the slab's moves by over about 1.8 Å. Each energy is taken against that layer alone. Whatever the equation names is added to the whole layer. Whether such a layer would form, or last at a process's temperature, isn't tested here.", "the_layer_alone_in_rev-vdW-DF2": {"copies_by_their_bonds": {"Si to 1 Co and 1 Si": 6, "Si to 2 Co and 1 Si": 3, "Si to 1 Co": 2, "Si to 2 Co and 2 Si": 2, "Si to 1 Si": 2, "Si to 2 Co and 3 Si": 1}, "contacts_of_bonding_length_between_copies": {"Si–Si": 22}}, "known_errors": ["Against 9 binding energies of H, O and small molecules on Ru, Rh and Ir, derived from measurements, the mean absolute error was 0.33 eV (29% of the mean size) in rev-vdW-DF2, 0.49 (43%) in r²SCAN+rVV10, 0.33 (29%) in optB88-vdW and 0.29 (25%) in RPBE. In rev-vdW-DF2, all of them were too strong. RPBE's error is mostly that of NH₃ and two alkanes, which it binds too weakly or not at all. In rev-vdW-DF2, 7 differences between them of over 0.2 eV (0.61 on average) were 25% off, and 100% had the right sign. So rev-vdW-DF2 missed our pass mark (0.2 eV and 25%, with differences under 50% off and 85% right in sign). Trends between faces are barely tested. No measured case had a halogen, a precursor or a large ligand, or was on Mo or a compound.", "That check is of clean faces. Among spectators only two values were checked, water's binding among O on Ru and CO's barrier to burning among O on Rh (with 0.44 of a layer, against the measured 0.5), and the mean absolute error was 0.18 eV (20% of the mean size) in rev-vdW-DF2, 0.33 (37%) in r²SCAN+rVV10, 0.18 (21%) in optB88-vdW and 0.27 (30%) in RPBE. These are too few for a pass.", "A lower arrangement may exist. A fragment that is no step's reactant has seldom had such a start.", "Of 161 random states and tops on covered faces, a search twice as long from another seed found one lower by over 0.1 eV for 29 (18%), by 1.12 eV at most, and only a higher one for 25. It found one for 1 of the 2 that had none.", "In 14 random cases with no spin in the narrower cells, VASP's r²SCAN+rVV10 gave the saddles' heights over their two ends within 0.008 eV of this program's on average (1.0% of their mean size), and 0.04 eV at worst."], "search": "The learned potential PET-MAD relaxed 112 starts, and then 64 changes to the lowest. Another learned potential relaxed the lowest again, with more starts. DFT relaxed 5 of the proposed structures.", "reaction": "4 CH4(g) → CH2CCHC* + 6.5 H2(g)", "its_energy_eV": {"covered": {"rev-vdW-DF2": 4.9, "r²SCAN+rVV10": 5.52, "optB88-vdW": 4.77, "RPBE": 5.79, "range": "1.02 eV, 19% of their mean size (0.75 eV without RPBE)", "signs": "agree"}, "clean": {"rev-vdW-DF2": 4.82, "r²SCAN+rVV10": 5.31, "optB88-vdW": 4.87, "RPBE": 6.14}}, "rise_from_the_clean_face_eV": {"rev-vdW-DF2": 0.08, "r²SCAN+rVV10": 0.21, "optB88-vdW": -0.1, "RPBE": -0.35, "range": "0.56 eV, 303% of their mean size (0.31 eV without RPBE)", "signs": "differ"}, "in_rev-vdW-DF2": {"bonded": "C to 2 Si; C to 1 Si", "bonded_on_the_clean_face": "C to 2 Co and 1 Si; C to 1 Co and 1 Si; C to 1 Co", "bonds_to_the_slab_Å": {"C1–Si(l)": [1.84, 1.89], "C4–Si(l)": [1.91]}, "own_bonds_Å": {"C1–C2": 1.36, "C2–H3": 1.1, "C2–C4": 1.47, "C4–C5": 1.35, "C5–H6": 1.09, "C5–H7": 1.09}, "bader_charge_e": -2.01, "bader_charges_e": {"C1": -1.41, "C2": 0.0, "H3": 0.03, "C4": -0.65, "C5": -0.04, "H6": 0.03, "H7": 0.03}, "work_function_eV": {"the_layer_alone": 4.54, "with_it": 4.33}, "structure_Å": "C1 0.00 0.00 3.13; C2 0.54 0.40 4.31; H3 -0.08 0.58 5.20; C4 1.98 0.65 4.46; C5 2.56 0.81 5.67; H6 1.98 0.74 6.59; H7 3.63 1.02 5.78; Si(l) -1.47 -0.14 2.02; Si(l) 1.16 -0.18 1.64; Si(l) 2.91 0.87 2.80"}, "run_times": ["a search for a fragment's layers with the learned potential PET-MAD (120 atoms): 4,148 s on 16 vCPUs (AMD EPYC).", "anneals by molecular dynamics, and relaxations with a learned potential, and not DFT (112 atoms): 157 s on one shared H100.", "relaxations with a learned potential, and not DFT, 2 runs (112 to 119 atoms): 2 to 27 s each on one shared H100.", "rev-vdW-DF2 relaxation of a slab in our DFT code, 10 runs (112 to 119 atoms): 66 to 478 s each on 16 vCPUs (AMD EPYC, Intel Xeon).", "rev-vdW-DF2 single point on a slab in our DFT code, with a search for lower electronic states, 4 runs (112 to 119 atoms): 28 to 859 s each on 16 vCPUs (AMD EPYC, Intel Xeon).", "a search for a fragment's poses with the learned potential PET-MAD (119 atoms): 679 s on 16 vCPUs (AMD EPYC).", "r²SCAN+rVV10 single point on a slab in our DFT code, with a search for lower electronic states, 2 runs (112 to 119 atoms): 271 to 341 s each on 16 vCPUs (Intel Xeon).", "optB88-vdW single point on a slab in our DFT code, with a search for lower electronic states, 2 runs (112 to 119 atoms): 52 to 149 s each on 16 vCPUs (AMD EPYC, Intel Xeon).", "RPBE single point on a slab in our DFT code, with a search for lower electronic states, 2 runs (112 to 119 atoms): 58 to 97 s each on 16 vCPUs (AMD EPYC).", "rev-vdW-DF2 force constants of an adsorbate by finite differences in our DFT code, 2 runs (119 atoms): 249 to 459 s each on 16 vCPUs (AMD EPYC)."]}